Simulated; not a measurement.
{"formula": "RbSr4(BO3)3", "space_group": "Ama2", "property": "Bader charges", "method": {"name": "r²SCAN, with Bader's analysis of the density", "program": "our DFT code", "known_error": "In our tests on over 100 crystals, our DFT code's and VASP's mean charges of an element differed by 0.01 e in the median, and by about 0.3 e at most, in perchlorates, where our DFT code's match a calculation with all the electrons."}, "notes": ["A Bader charge is not an oxidation state: in a salt it's usually smaller, and in an alloy it also counts how the atoms share the space.", "Our own script averages the atoms' charges, and gives any maximum of the density on a bond between two like atoms of a non-metal or metalloid to those atoms.", "The remaining notes are on the crystal's structure and ground state.", "The gap in r²SCAN is typically 20 to 30% too narrow, by our tests."], "structure": {"cell": {"a": 11.034, "b": 12.09, "c": 6.912}, "sites": [["Rb", "4b", 0.25, 0.0832, -0.0013], ["Sr", "4a", 0, 0, 0.4664], ["Sr", "4b", 0.25, 0.353, 0.2449], ["Sr", "8c", 0.0297, 0.2855, 0.6132], ["B", "4a", 0, 0, 0.8976], ["B", "4b", 0.25, 0.1248, 0.4373], ["B", "4b", 0.25, 0.3297, 0.8254], ["O", "4a", 0, 0, 0.0962], ["O", "4b", 0.25, 0.0421, 0.5715], ["O", "4b", 0.25, 0.3505, 0.6303], ["O", "8c", 0.0254, 0.4031, 0.2977], ["O", "8c", 0.1416, 0.1677, 0.3619], ["O", "8c", 0.1416, 0.3143, 0.9259]], "relaxed_in": "r²SCAN", "starting_structure": "a calculated one from the Materials Cloud three-dimensional crystals database, as copied in the data set Massive Atomic Diversity"}, "values": {"mean_charges_e": {"Rb": 0.84, "Sr": 1.63, "B": 2.38, "O": -1.61}, "mean_basin_volumes_Å3": {"Rb": 22.6, "Sr": 15.9, "B": 1.6, "O": 15.5}}, "ground_state": {"method": "r²SCAN", "program": "our DFT code", "energy_above_hull_meV_per_atom": 0, "magnetic_order": "none"}, "run_times": {"this_property": ["Our DFT code, r²SCAN single point with Bader charges (34 atoms, 108 k-points): 31 s on 16 vCPUs (AMD EPYC)."]}}